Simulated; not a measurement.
{"formula": "Zr2Fe", "space_group": "C2/m", "property": "magnetic moments under pressure", "method": {"name": "r²SCAN, from cells of slightly less and more volume with the shape and atoms relaxed, at 0 K", "program": "dft", "known_error": "In our tests of r²SCAN on three strongly magnetic metals, the net moment's fall with pressure was within 12% of the measured one in two of them, but three times too small in YFe₂, and in 29 crystals whose d ln m/d ln V was 1 or more, another meta-GGA found no magnetic order in half, and typically differed by a factor of two in the rest."}, "notes": ["The remaining notes are on the crystal's structure and ground state.", "r²SCAN puts the magnetic metals Cr, Fe and Co too low in energy beside many of their compounds, so one that has been made can seem unstable, most of all where that element is among its competing phases.", "r²SCAN can give a metal moments that are too large, or that the real one lacks, and can choose the wrong order."], "caution": "The crystal's structure or ground state is in some doubt; see the notes after the results.", "values": {"log_moment_slope_with_log_volume": 2.7, "hydrostatic_bulk_modulus_GPa": 99.6}, "structure": {"cell": {"a": 11.099, "b": 3.349, "c": 7.511, "beta": 124.33}, "sites": [["Zr", "4i", 0.0867, 0, 0.3737], ["Zr", "4i", 0.3384, 0, 0.929], ["Fe", "4i", 0.3646, 0, 0.3234]], "relaxed_in": "r²SCAN", "starting_structure": "a calculated one from the Alexandria database"}, "ground_state": {"method": "r²SCAN", "program": "dft", "energy_above_hull_meV_per_atom": 119, "magnetic_order": "antiferromagnetic"}, "notes_on_the_results": {"notes": ["With 2% less and more volume (steps of 0.02 in ln V), and the shape and atoms relaxed, in the same magnetic order, the pressure changes by +2.07 and −1.91 GPa, which is a bulk modulus of 99.6 GPa. Each 1% of volume changes a by 0.31%, b by 0.31% and c by 0.39%, and the angles too.", "The integral of the spin density's size, which is 0.91 μB per atom, changes by −5.46% when squeezed and by +5.36% when stretched, so d ln m/d ln V is 2.70.", "The remaining notes are on the crystal's structure and ground state.", "Another structure of this formula, a measured one (COD 1523794) in space group I4/mcm, lies 7 meV per atom below the crystal."]}, "run_times": {"this_property": ["r²SCAN relaxation in a fixed cell, 9 runs (12 atoms, 378 k-points, spin-polarised): from 40 s (2 steps) to 84 s (4 steps) on 16 vCPUs (Intel Xeon), summing to 8.5 min."]}}